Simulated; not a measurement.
{"formula": "Rb3Ce2ScSe6", "space_group": "C2/m", "property": "refractive index and optical absorption", "method": {"name": "r²SCAN+rVV10 by independent particles, moved to HSE06's gap, without excitons, local fields, phonons or spin–orbit coupling", "program": "dft", "known_error": "We have no test on magnets, and in our tests on 54 other crystals with direct gaps over 1.2 eV, it missed the refractive index measured below the gap by 3% on average."}, "notes": ["Spin–orbit coupling, which is left out, splits a partly filled f shell, and may change the gap and this spectrum markedly.", "The onsets share the error of HSE06's gap. We have no test on such magnets, and in our tests on 44 magnetic insulators of 3d metals HSE06 missed the measured gap by 0.7 eV on average.", "Coordinates of k are in the reciprocal axes of the conventional cell.", "The remaining notes are on the crystal's structure and ground state.", "r²SCAN leaves the 4f electron of trivalent Ce at the Fermi level, which can make an insulator a metal. A partly filled 4f shell has several states in r²SCAN, and a calculation can end in one that is up to 0.1 eV per atom above the lowest.", "r²SCAN+rVV10 can choose the wrong magnetic order, or give one to a crystal that really has none."], "caution": "Some of these results are doubtful; see the notes after them.", "structure": {"cell": {"a": 7.387, "b": 12.794, "c": 8.251, "beta": 107.42}, "sites": [["Rb", "2a", 0, 0, 0], ["Rb", "4g", 0, 0.329, 0], ["Ce", "4h", 0, 0.1662, 0.5], ["Sc", "2d", 0, 0.5, 0.5], ["Se", "4i", 0.2539, 0, 0.6986], ["Se", "8j", 0.2219, 0.3437, 0.6968]], "relaxed_in": "r²SCAN+rVV10", "starting_structure": "a calculated one from the Alexandria database"}, "values": {"refractive_index_at_long_wavelengths": 2.09, "electronic_permittivity": 4.36, "refractive_index_at_589_nm": 2.16, "refractive_index_at_589_nm_by_polarisation": {"perpendicular to the ab plane": 2.08, "along b": 2.2, "along a": 2.2}, "birefringence_at_long_wavelengths": 0.1, "birefringence_at_589_nm": 0.118, "abbe_number": 22, "onset_of_direct_absorption_at_1_per_μm_eV": 3.18, "onset_above_band_gap_eV": 0.39, "onset_of_direct_absorption_at_10_per_μm_eV": 5.02, "direct_absorption_at_589_nm_per_μm": 0, "efficiency_of_an_ideal_solar_cell_0.5_μm_thick_by_direct_absorption_percent": 2.0}, "ground_state": {"method": "r²SCAN+rVV10", "program": "dft", "energy_above_hull_meV_per_atom": 19, "magnetic_order": "antiferromagnetic", "kind_of_order_is_decided_in_this_method": false}, "notes_on_the_results": {"notes": ["Every transition is moved up by 2.24 eV, which makes the least direct gap 3.08 eV, as in HSE06. The band gap in HSE06 is 2.79 eV, and without phonons nothing is absorbed between the two.", "The transition across r²SCAN+rVV10's least direct gap, at the zone-boundary point k = (0, 1, 0), is forbidden or nearly so: its Kane energy 2|p|²/m is under 0.01 eV. The first transition at that point whose mean Kane energy is 1 eV or more lies 1.93 eV higher.", "Some polarisation reaches 1 per μm at 3.15 eV, and each has done so by 4.16 eV. But they don't all reach it at once until 4.55 eV.", "Up to 10 eV, the mean ε₂, smoothed by 0.1 eV, has 5 peaks, of which the lowest in energy and the most prominent are 0.21 at 3.3 eV, 7.4 at 5.4 eV, 5.7 at 6.3 eV and 7.0 at 8.5 eV.", "Sunlight (AM1.5G) offers 3.2 mA/cm² above the band gap of 2.79 eV, of which a film 500 nm thick on a mirror, with no reflection at its front, absorbs 0.9 by direct transitions. With only the radiative loss of a perfect absorber with that gap, a film's efficiency would be 2.0%. That is as uncertain as the absorption near the edge.", "The shift exceeds the gap that it corrects, so the strength of the absorption near the edge is uncertain. Where that absorption is strong, the index is uncertain too, even at long wavelengths. In a magnet one shift for all transitions is crude, and those within an ion's own shell, which colour many such crystals, are missing. r²SCAN+rVV10 misplaces the f levels of Ce, so the transitions from or to them are unreliable.", "The remaining notes are on the crystal's structure and ground state.", "The magnetic order is undecided, since the lowest states are too close to rank with confidence.", "The gap depends on the order: in r²SCAN+rVV10 and on the same k-points, another state, with a net moment of 2.0 μB per formula unit, has a gap that is 0.09 eV narrower.", "Beside the open 4f shell of trivalent Ce, the gap in r²SCAN+rVV10 usually opens at the 4f levels, and one of this size was typically a third of HSE06's in our tests."]}, "run_times": {"this_property": ["HSE06 single point with band energies (12 atoms, 3×3×3 k-mesh, bands at 5 k-points, spin-polarised): 11 min on 16 vCPUs (Intel Xeon).", "r²SCAN+rVV10 single point with independent-particle optics, 2 runs (12 atoms, 5×5×5 k-mesh, spin-polarised): 3.0 min (1 k-point for the optics, 49 empty bands) and 24 min (94 empty bands, k·p interpolation between the k-points) on 16 vCPUs (Intel Xeon).", "Together these used 10 vCPU-hours."]}}